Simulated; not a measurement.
{"molecule": "Mn(EtCp)", "what": "How (ethylcyclopentadienyl)manganese ionises, takes up an electron and breaks into ions, in the gas", "formula": "C7H9Mn", "ligands": {"EtCp": "ethylcyclopentadienyl"}, "about": "Each species is calculated as one molecule in vacuum, in its lowest form found. Molecules are chosen to fill series, and some have never been made.", "series": ["The ions of M(EtCp), in the gas", "The ions of MnX, in the gas", "Ions by the loss of EtCp from M(EtCp), in the gas", "Ions by the loss of X from MnX, in the gas"], "method": {"program": "PySCF 2.15.1, with density fitting. Our own code converges most of its orbitals, by direct minimisation, moves the atoms, and does some of its sums in a faster order.", "structures": "Relaxed in ωB97X-D3(BJ) and def2-TZVP (def2-SVP on C and H past 12 atoms), with core potentials beyond Kr, and with diffuse s and p functions for an anion. Differences of its forces gave the harmonic vibrations. Hirshfeld's charges and spins rest on spherical, spin-restricted Hartree–Fock atoms in their ground configurations, with fractional fillings.", "search": "A neutral's shapes, conformers and spins were searched with the learned potential OrbMol-v2, and then with DFT. Each ion was relaxed in its likely spins, first in def2-SVP, from the neutral's structure, from forms that the potential proposed and, with up to 8 atoms, from stretched and bent ones. It's the lowest form that any start reached, even if its bonds changed. Other isomers weren't searched for, and may lie lower.", "energies": "Differences of single points on those structures, with all electrons and scalar relativity (X2C), in x2c-TZVPPall with diffuse s, p and d functions (on H, x2c-TZVPall with a diffuse s). Each electronic state is the lowest found in ωB97X-D3(BJ), and the other methods start from it. Open shells are unrestricted, and so is a singlet where that was found to lower it. The main method is ωB97M-V, whose VV10 term is added after convergence, and B2GP-PLYP is a double hybrid. Each species has the spin that is lowest in ωB97M-V, unless all three other functionals put another lower. PBE0, and r²SCAN more so, tend to spread a hole or an extra electron too widely, which makes such ions too stable. An anion counts only if it holds its electron, in ωB97M-V and at its own structure, since the energy of one that doesn't depends on the basis.", "CCSD(T)": "On BHandHLYP's determinant of the same state, in x2c-QZVPPall with diffuse s to f functions (on H, x2c-TZVPPall with diffuse s and p). The empty orbitals are cut to the natural ones with fillings over about 10⁻⁴, and MP2 adds the rest. The valence is correlated, with the outer core of groups 1 to 12 and the filled d shell of groups 13 and 14. It isn't extrapolated to a complete basis.", "shared_terms": "Every method's value includes the same spin–orbit shift, from two-component X2C with Boettger's screening, in a split-valence basis, with 30% exact and 70% non-collinear Slater exchange, whose spin part is scaled where a transition metal's spin would otherwise change. In tests that scaling itself lowered a state by up to 0.14 eV (2% of an ionisation energy), and which states had it isn't recorded. The shift can also miss much of a degenerate level's lowering, which matters most in small radicals of heavy metals. Adiabatic values and thresholds are for 0 K, with the same unscaled zero-point energies. Vertical ones have none. An affinity is positive where the anion lies below the neutral.", "neutrals_whose_search_was_refined_in_PBE0-D3(BJ)_in_dft": ["Mn(EtCp)", "EtCp"]}, "checks_against_measurements": ["On 24 measured vertical ionisation energies of transition metals' compounds (d⁰ and d¹⁰ halides and oxides, metallocenes and two carbonyls), ωB97M-V is off by a mean of 0.22 eV (2.3%), which passes the limit of 5% that was set beforehand, as do its trends. Its mean signed error is -0.7%, and its largest is 0.64 eV. Its differences between related molecules are 32% off, and 27 of the 30 that are clearly not zero have the right sign. The other methods' mean errors are PBE0-D3(BJ) 3.5% on 24, r²SCAN-D4 4.2% on 24, B2GP-PLYP-D3(BJ) 4.2% on 24, CCSD(T) 1.6% on 16.", "On 23 measured adiabatic ionisation energies of transition metals' compounds (small oxides, carbonyls, Cp compounds and three monofluorides), ωB97M-V is off by a mean of 0.22 eV (2.9%), which passes the limit of 5% that was set beforehand, as do its trends. Its mean signed error is -1.8%, and its largest is 0.68 eV. Its differences between related molecules are 16% off, and 37 of the 38 that are clearly not zero have the right sign. The other methods' mean errors are PBE0-D3(BJ) 2.4% on 23, r²SCAN-D4 2.7% on 23, B2GP-PLYP-D3(BJ) 7.1% on 23, CCSD(T) 1.7% on 14.", "On 36 measured adiabatic electron affinities of transition metals' compounds (mostly oxides and carbonyls, with only two halides), ωB97M-V is off by a mean of 0.20 eV (9.8%), which passes the limit of 12% that was set beforehand, as do its trends. It had no case like this one, so this counts as unchecked.", "On 14 measured vertical detachment energies (two thirds of them of metal halides' closed-shell anions), ωB97M-V is off by a mean of 0.13 eV (2.7%), but that is too few to judge. It gave no value for 1 more. Its mean signed error is -2.0%, and its largest is 0.22 eV. Its differences between related molecules are 17% off, and 5 of the 5 that are clearly not zero have the right sign. The other methods' mean errors are PBE0-D3(BJ) 11.1% on 14, r²SCAN-D4 15.0% on 14, B2GP-PLYP-D3(BJ) 5.4% on 14, CCSD(T) 1.2% on 14.", "On 16 measured thresholds of dissociative ionisation (of halomethanes, three hydrides and three carbonyls), ωB97M-V is off by a mean of 0.25 eV (2.1%), which passes the limit of 3% that was set beforehand, as do its trends. It had no case like this one, so this counts as unchecked.", "Vertical affinities and the other thresholds have no check of their own."], "check_of_the_search": "120 of these molecules, of up to 25 atoms, were drawn at random and calculated again from other starts, with twice the search. Of 63 main-group ones, 59 kept their ionisation energies and adiabatic affinity within 0.05 eV (about 0.5% of an ionisation energy), and in 1 a value changed by over 0.2 eV or only one search found the ion. Of 57 with a transition metal, 54 kept their ionisation energies and adiabatic affinity within 0.05 eV (about 0.5% of an ionisation energy), and in none a value changed by over 0.2 eV or only one search found the ion.", "check_in_a_second_code": "Psi4 1.11 repeated ωB97M-V's single points for 56 small molecules drawn at random, from its own first guess and with no search for the electronic state. Of 99 adiabatic ionisation energies and affinities, 88 agree within 0.02 eV (about 0.2% of an ionisation energy, or 1% of an affinity), and 9 differ by over 0.1 eV. In 8 of those Psi4's total energies are the higher, as they would be if it stopped in a higher state. The median difference is 0.3 meV. ", "doubts": ["Some of these results are doubtful; see the notes after them."], "ionisation": {"vertical_ionisation_energy": {"eV": {"ωB97M-V": 6.67, "PBE0-D3(BJ)": 6.77, "r²SCAN-D4": 6.91, "B2GP-PLYP-D3(BJ)": 6.78, "CCSD(T)": 6.93}, "agreement": "They agree on its sign, and span 0.26 eV (4% of ωB97M-V's).", "of_which_eV": {"spin–orbit": 0.0}}, "adiabatic_ionisation_energy": {"eV": {"ωB97M-V": 6.42, "PBE0-D3(BJ)": 6.53, "r²SCAN-D4": 6.65, "B2GP-PLYP-D3(BJ)": 6.58, "CCSD(T)": 6.65}, "agreement": "They agree on its sign, and span 0.23 eV (4% of ωB97M-V's).", "of_which_eV": {"zero-point": 0.0, "spin–orbit": 0.0}}, "the_ion's_relaxation_from_the_neutral's_structure_in_ωB97M-V_eV": -0.25, "the_orbital_that_is_emptied_in_ωB97M-V": {"percent_on": {"Mn 4s": 87, "beyond the free atoms' filled and partly filled shells": 8}, "rms_radius_Å": 1.8, "without_that_electron_it_is_a": "sextet"}}, "attachment": {"vertical_electron_affinity": {"eV": {"ωB97M-V": 0.62, "PBE0-D3(BJ)": 0.32, "r²SCAN-D4": 0.28, "B2GP-PLYP-D3(BJ)": 0.43, "CCSD(T)": 0.54}, "agreement": "They agree on its sign, and span 0.34 eV (55% of ωB97M-V's).", "of_which_eV": {"spin–orbit": 0.0}}, "adiabatic_electron_affinity": {"eV": {"ωB97M-V": 0.78, "PBE0-D3(BJ)": 0.55, "r²SCAN-D4": 0.33, "B2GP-PLYP-D3(BJ)": 0.79, "CCSD(T)": 0.65}, "agreement": "They agree on its sign, and span 0.46 eV (59% of ωB97M-V's).", "of_which_eV": {"zero-point": 0.04, "spin–orbit": 0.0}}, "anion's_vertical_detachment_energy": {"eV": {"ωB97M-V": 1.41, "PBE0-D3(BJ)": 1.03, "r²SCAN-D4": 0.91, "B2GP-PLYP-D3(BJ)": 1.24, "CCSD(T)": 1.33}, "agreement": "They agree on its sign, and span 0.50 eV (35% of ωB97M-V's).", "of_which_eV": {"spin–orbit": 0.0}}, "the_ion's_relaxation_from_the_neutral's_structure_in_ωB97M-V_eV": -0.13, "the_extra_electron's_orbital_in_the_relaxed_anion_in_ωB97M-V": {"percent_on": {"Mn 4s": 87, "beyond the free atoms' filled and partly filled shells": 9}, "rms_radius_Å": 2.3, "without_that_electron_it_is_a": "septet"}}, "breaking": {"a_threshold_is": "The least energy that an electron has to bring, for two parts at rest in their lowest forms. An ion can appear later than that, since no barrier or rate of breaking is calculated, and attachment happens only at the molecule's resonances, which aren't calculated either. A negative threshold means that the step gives out energy. To break a bond into neutrals or an ion pair, an electron usually has to excite the molecule first, which can take several eV more than the energy given. Only the breaks that are listed were calculated, and another, such as one within a ligand or the loss of H2 or HX, may need less.", "breaks": [{"parts": [{"species": "Mn", "name": "manganese atom", "spins": {"Mn": "sextet", "Mn⁺": "septet"}, "in_ωB97M-V_eV": {"adiabatic ionisation energy": 7.56}, "notes": ["The lowest form found of Mn⁻ doesn't hold its electron in ωB97M-V."]}, {"species": "EtCp", "name": "ethylcyclopentadienyl radical", "spins": {"EtCp": "doublet", "EtCp⁺": "triplet", "EtCp⁻": "singlet"}, "in_ωB97M-V_eV": {"adiabatic ionisation energy": 7.92, "adiabatic electron affinity": 1.67}}], "thresholds": [{"bond dissociation energy at 0 K": "Mn(EtCp) → Mn + EtCp", "eV": {"ωB97M-V": 2.09, "PBE0-D3(BJ)": 2.49, "r²SCAN-D4": 2.76, "B2GP-PLYP-D3(BJ)": 2.28, "CCSD(T)": 2.5}, "agreement": "They agree on its sign, and span 0.67 eV (32% of ωB97M-V's).", "of_which_eV": {"zero-point": -0.09, "spin–orbit": 0.0}}, {"dissociative ionisation": "e⁻ + Mn(EtCp) → Mn⁺ + EtCp + 2 e⁻", "eV": {"ωB97M-V": 9.65, "PBE0-D3(BJ)": 9.61, "r²SCAN-D4": 9.72, "B2GP-PLYP-D3(BJ)": 9.64, "CCSD(T)": 9.9}, "agreement": "They agree on its sign, and span 0.29 eV (3% of ωB97M-V's).", "of_which_eV": {"zero-point": -0.09, "spin–orbit": 0.0}, "dissociation_energy_of_Mn(EtCp)⁺_into_these_in_ωB97M-V_eV": 3.23}, {"dissociative ionisation": "e⁻ + Mn(EtCp) → Mn + EtCp⁺ + 2 e⁻", "eV": {"ωB97M-V": 10.01, "PBE0-D3(BJ)": 10.31, "r²SCAN-D4": 10.52, "B2GP-PLYP-D3(BJ)": 10.08, "CCSD(T)": 10.51}, "agreement": "They agree on its sign, and span 0.51 eV (5% of ωB97M-V's).", "of_which_eV": {"zero-point": -0.07, "spin–orbit": 0.0}, "dissociation_energy_of_Mn(EtCp)⁺_into_these_in_ωB97M-V_eV": 3.6}, {"dissociative attachment": "e⁻ + Mn(EtCp) → Mn + EtCp⁻", "eV": {"ωB97M-V": 0.42, "PBE0-D3(BJ)": 0.88, "r²SCAN-D4": 1.18, "B2GP-PLYP-D3(BJ)": 0.55, "CCSD(T)": 0.77}, "agreement": "They agree on its sign, and span 0.76 eV (181% of ωB97M-V's).", "of_which_eV": {"zero-point": -0.12, "spin–orbit": 0.0}, "dissociation_energy_of_Mn(EtCp)⁻_into_these_in_ωB97M-V_eV": 1.21}, {"ion pair": "e⁻ + Mn(EtCp) → Mn⁺ + EtCp⁻ + e⁻", "eV": {"ωB97M-V": 7.99, "PBE0-D3(BJ)": 8.0, "r²SCAN-D4": 8.14, "B2GP-PLYP-D3(BJ)": 7.91, "CCSD(T)": 8.17}, "agreement": "They agree on its sign, and span 0.26 eV (3% of ωB97M-V's).", "of_which_eV": {"zero-point": -0.12, "spin–orbit": 0.0}}]}], "notes": ["In ωB97M-V the lowest dissociative ionisation here is e⁻ + Mn(EtCp) → Mn⁺ + EtCp + 2 e⁻, at 9.65 eV. It's the lowest in the other methods too."]}, "structures": [{"species": "Mn(EtCp)", "spin": "septet", "⟨S²⟩_in_ωB97M-V": 12.01, "spins_relaxed": ["quintet", "septet"], "in_ωB97X-D3(BJ)": {"parts": [{"part": "Mn", "count": 1, "Hirshfeld_charge_e": 0.16, "Hirshfeld_spin": 5.7}, {"part": "EtCp", "count": 1, "distances_Å": {"Mn–C": [2.385, 2.386, 2.387, 2.387, 2.395]}, "Hirshfeld_charge_e": -0.16, "Hirshfeld_spin": 0.3}], "zero_point_energy_eV": 3.823, "atoms_Å": "Mn 0.000 0.000 0.000; C 0.253 -1.706 1.648; C 1.416 -0.884 1.718; C 1.885 -0.102 2.918; C 2.781 -0.936 3.841; C 2.103 -1.019 0.477; C 1.373 -1.922 -0.349; C 0.228 -2.347 0.376; H -0.481 -1.831 2.445; H 1.011 0.263 3.483; H 2.434 0.793 2.582; H 3.674 -1.289 3.303; H 2.243 -1.823 4.210; H 3.114 -0.349 4.712; H 3.040 -0.525 0.216; H 1.646 -2.233 -1.357; H -0.534 -3.042 0.023"}}, {"species": "Mn(EtCp)⁺", "spin": "sextet", "⟨S²⟩_in_ωB97M-V": 8.76, "spins_relaxed": ["doublet", "quartet", "sextet", "octet"], "starts_relaxed": {"by the learned potential": 44, "by DFT": 8}, "in_ωB97X-D3(BJ)": {"parts": [{"part": "Mn", "count": 1, "Hirshfeld_charge_e": 0.7, "Hirshfeld_spin": 4.59}, {"part": "EtCp", "count": 1, "distances_Å": {"Mn–C": [2.247, 2.252, 2.252, 2.276, 2.276]}, "Hirshfeld_charge_e": 0.3, "Hirshfeld_spin": 0.41}], "zero_point_energy_eV": 3.828, "atoms_Å": "Mn 0.000 0.000 0.000; C 1.109 -1.940 -0.279; C 0.396 -1.994 0.957; C -0.913 -2.709 1.175; C -2.047 -1.805 0.663; C 0.928 -0.975 1.805; C 1.971 -0.299 1.098; C 2.083 -0.896 -0.193; H 0.949 -2.596 -1.137; H -1.059 -2.930 2.242; H -0.923 -3.669 0.637; H -1.935 -1.606 -0.425; H -2.076 -0.847 1.227; H -3.052 -2.240 0.778; H 0.606 -0.763 2.827; H 2.605 0.497 1.492; H 2.820 -0.639 -0.955"}}, {"species": "Mn(EtCp)⁻", "spin": "sextet", "⟨S²⟩_in_ωB97M-V": 8.77, "spins_relaxed": ["doublet", "quartet", "sextet", "octet"], "starts_relaxed": {"by the learned potential": 44, "by DFT": 8}, "in_ωB97X-D3(BJ)": {"parts": [{"part": "Mn", "count": 1, "Hirshfeld_charge_e": -0.32, "Hirshfeld_spin": 4.9}, {"part": "EtCp", "count": 1, "distances_Å": {"Mn–C": [2.75, 2.753, 2.754, 2.768, 2.768]}, "Hirshfeld_charge_e": -0.68, "Hirshfeld_spin": 0.1}], "zero_point_energy_eV": 3.787, "atoms_Å": "Mn 0.000 0.000 0.000; C 2.711 -0.051 -0.481; C 2.198 -1.213 -1.122; C 2.182 -1.479 -2.606; C 3.461 -2.160 -3.115; C 1.768 -2.108 -0.103; C 2.015 -1.501 1.160; C 2.598 -0.229 0.926; H 3.113 0.829 -0.990; H 2.035 -0.527 -3.147; H 1.309 -2.107 -2.856; H 3.613 -3.127 -2.608; H 4.344 -1.536 -2.901; H 3.423 -2.343 -4.204; H 1.316 -3.089 -0.270; H 1.774 -1.928 2.137; H 2.885 0.497 1.690"}}], "notes_on_the_results": {"doubts": ["ωB97M-V is 0.50 eV from CCSD(T) for e⁻ + Mn(EtCp) → Mn + EtCp⁺ + 2 e⁻ (and over 0.35 eV for 1 more threshold), so the main value is unsure.", "The methods disagree on the spin of EtCp⁺: the singlet is lower in ωB97M-V, by up to 0.08 eV. The relaxed EtCp⁺ is taken as the triplet in every method."]}, "run_times": ["ωB97X-D3(BJ) relaxations of a neutral species, with its vibrations, and its single points in four functionals and with spin–orbit coupling, and its ions at that structure, its Hartree–Fock orbitals and its dipole in small fields, in PySCF, 2 runs (16 to 17 atoms): 939 to 967 s each on 8 vCPUs (AMD EPYC, Intel Xeon).", "CCSD(T) in a quadruple-zeta basis, in PySCF, 6 runs (17 atoms): 7,837 to 9,674 s each on 32 vCPUs (AMD EPYC, Intel Xeon).", "search over the ions' shapes, conformers and spins, with the learned potential OrbMol-v2, 2 runs (16 to 17 atoms): 90 to 136 s each on 4 vCPUs (AMD EPYC).", "ωB97X-D3(BJ) relaxations of a cation, with its vibrations, and its single points in four functionals and with spin–orbit coupling, in PySCF, 2 runs (16 to 17 atoms): 622 to 1,123 s each on 8 vCPUs (AMD EPYC, Intel Xeon).", "ωB97X-D3(BJ) relaxations of an anion, with its vibrations, and its single points in four functionals and with spin–orbit coupling, in PySCF, 2 runs (16 to 17 atoms): 391 to 1,750 s each on 8 vCPUs (Intel Xeon).", "ωB97X-D3(BJ) relaxations of a neutral species, with its vibrations, and its single points in four functionals and with spin–orbit coupling, and its ions at that structure, its Hartree–Fock orbitals and its dipole in small fields, in PySCF (1 atoms): 144 s on 4 vCPUs (AMD EPYC).", "CCSD(T) in a quadruple-zeta basis, in PySCF, 2 runs (1 atoms): 14 to 21 s each on 4 vCPUs (AMD EPYC).", "ωB97X-D3(BJ) relaxations of a cation, with its vibrations, and its single points in four functionals and with spin–orbit coupling, in PySCF (1 atoms): 63 s on 4 vCPUs (AMD EPYC).", "ωB97X-D3(BJ) relaxations of an anion, in PySCF (1 atoms): 44 s on 4 vCPUs (AMD EPYC).", "CCSD(T) in a quadruple-zeta basis, in PySCF, 6 runs (16 atoms): 254 to 2,076 s each on 16 vCPUs (AMD EPYC, Intel Xeon)."]}